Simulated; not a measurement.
{"material": "amorphous Ge₂₂In₁₃Se₆₅", "nominal_atomic_percent": {"Ge": 22.0, "In": 13.0, "Se": 65.0}, "how_its_cells_were_made": "A learned potential (a NEP) cooled 6 melts of about 100 atoms (starting temperature 1200 K) at 0.7 K/ps, under 0.3 GPa, and another, PET-MAD, annealed them. VASP, in r²SCAN+rVV10 without spin, then relaxed each glass's atoms and volume at 0 K. The melts were cooled under a load, which was chosen to bring six trial glasses near their measured densities. So fast a quench leaves more disorder than a real glass has, and the composition may really crystallise or unmix.", "cell": "Number 4 of 6. One cell's values scatter about the glass's.", "atoms_in_the_cell": {"Ge": 22, "In": 12, "Se": 64}, "structure": {"method": "A learned potential's quench, last relaxed in r²SCAN+rVV10 by our DFT code.", "cubic_cell_side_angstrom": 14.149, "positions_angstrom": {"Ge": [[4.24, 6.75, 11.62], [2.47, 0.9, 4.66], [11.92, 6.98, 4.71], [0.23, 9.63, 7.94], [8.87, 7.95, 0.66], [3.43, 10.54, 7.25], [3.13, 12.34, 2.47], [5.03, 13.01, 8.82], [9.66, 2.66, 10.24], [7.18, 8.66, 7.51], [8.15, 11.3, 13.27], [12.19, 1.53, 7.87], [13.58, 10.3, 1.46], [7.34, 14.04, 10.97], [10.9, 9.18, 8.04], [8.84, 1.58, 2.7], [12.77, 12.31, 7.95], [6.99, 4.78, 2.08], [12.3, 7.57, 13.33], [8.95, 9.28, 4.09], [5.6, 5.29, 8.49], [12.97, 1.31, 11.59]], "In": [[0.64, 6.06, 3.08], [11.24, 13.73, 0.42], [11.78, 5.32, 10.23], [1.2, 13.53, 13.83], [1.0, 5.77, 11.7], [3.83, 3.97, 3.42], [7.03, 12.9, 2.1], [4.22, 6.04, 0.72], [10.27, 12.65, 5.37], [0.28, 3.53, 5.58], [2.36, 9.49, 13.37], [3.92, 2.49, 8.25]], "Se": [[11.07, 1.63, 2.04], [1.85, 11.15, 8.86], [12.48, 4.88, 3.71], [5.9, 11.9, 13.82], [0.61, 1.81, 12.99], [0.02, 5.25, 9.4], [12.7, 9.46, 9.65], [3.31, 0.06, 1.11], [4.64, 1.68, 4.34], [4.95, 8.16, 13.46], [13.96, 1.16, 9.43], [9.48, 4.68, 9.11], [13.66, 9.55, 13.08], [7.15, 13.95, 8.6], [6.41, 3.15, 7.92], [11.16, 7.95, 1.27], [2.17, 5.28, 5.14], [1.92, 7.05, 1.08], [1.83, 12.8, 4.43], [9.42, 11.84, 1.06], [7.85, 2.08, 11.66], [10.75, 7.25, 11.59], [11.67, 13.57, 12.02], [2.64, 9.02, 5.65], [7.32, 1.05, 1.01], [8.25, 14.06, 4.44], [1.63, 3.55, 1.88], [7.44, 10.22, 5.72], [4.64, 12.45, 6.58], [5.2, 11.54, 3.31], [5.3, 3.63, 0.85], [5.45, 6.18, 3.27], [5.23, 13.53, 12.08], [12.16, 3.59, 6.81], [13.65, 8.32, 3.88], [1.76, 1.54, 6.85], [3.31, 4.69, 12.35], [10.85, 10.65, 3.83], [11.4, 3.15, 11.87], [2.31, 8.05, 11.0], [13.39, 5.5, 13.6], [9.55, 7.02, 4.28], [10.13, 0.86, 8.76], [0.67, 1.96, 3.33], [7.47, 9.1, 2.2], [11.96, 7.23, 7.1], [3.62, 0.42, 9.91], [1.53, 7.74, 7.3], [13.45, 10.76, 6.14], [8.12, 5.73, 0.21], [13.51, 12.85, 1.46], [8.45, 9.04, 12.73], [2.09, 11.8, 12.18], [6.32, 6.38, 10.52], [5.2, 11.1, 10.29], [8.17, 3.62, 3.77], [12.47, 14.08, 6.06], [2.09, 10.25, 1.86], [6.31, 6.67, 6.63], [8.77, 12.17, 11.19], [5.06, 9.31, 8.71], [10.25, 11.53, 7.79], [8.88, 8.42, 9.16], [3.28, 4.98, 8.63]]}}, "density": {"method": "The volume that VASP's r²SCAN+rVV10 gave after the learned potential's quench.", "known_error": "It was about 4% under the measured density in 32 chalcogenide glasses and films.", "g_per_cm3": 4.71}, "thermal_conductivity": {"method": "Calculated by the harmonic theory of Allen and Feldman, in r²SCAN+rVV10 without spin, by our plane-wave PAW DFT code. That relaxed the cell's atoms again at its volume, to 0.003 eV/Å, and found its force constants by perturbation theory, at 300 eV and Γ. They were interpolated to 4×4×4 wavevectors, with the long-ranged forces of the Born charges. A mode's diffusivity sums its couplings to the others by the heat flux, and we gave that sum's delta function a Gaussian's standard deviation of 0.42 meV, which is four spacings of the lower half of the modes. The modes have Bose–Einstein statistics, and the structure is frozen at every temperature. Anharmonicity, the long free paths of sound waves, any electrons' heat and a film's interfaces are left out.", "known_error": "It usually reads low, and it failed its check on changes. For about 35 chalcogenide glasses and films at room temperature, it gave a median of about 0.75 of the measured value, and 0.6 to 1.15 for eight in ten. Most bulk selenides read about 0.7, as did Ge₂Sb₂Te₅, the best-measured film, while one laboratory's films and two Te-rich glasses mostly read high. It followed the changes among bulk Ge–Ga–Se glasses, but among like tellurides it did worse than assuming none. Other temperatures are unchecked, and many such glasses soften or crystallise below 600 K.", "at_300_k_w_per_m_k": 0.175, "along_x_y_and_z_at_300_k_w_per_m_k": [0.19, 0.185, 0.15], "by_temperature_w_per_m_k": {"100 K": 0.155, "150 K": 0.166, "200 K": 0.171, "250 K": 0.174, "300 K": 0.175, "400 K": 0.176, "500 K": 0.177, "600 K": 0.177}}, "dielectric_response": {"method": "Perturbation theory in r²SCAN+rVV10 by our DFT code, on one shifted k-point, with the ions' part from the harmonic modes at Γ. One soft mode can dominate that part in a cell.", "known_error": "These weren't checked against measurements, and defect levels in a quenched cell's gap can inflate them. In 99 chalcogenide cells the electronic constant was a median 6% above that of a method in VASP, and the static one 9%. In this cell, the program warned that the k-points may be too few for this response.", "electronic_dielectric_constant": 7.39, "static_dielectric_constant": 12.3, "mean_born_charges_e": {"Ge": 2.53, "In": 2.91, "Se": -1.41}}, "run_times": ["r²SCAN+rVV10 relaxation, perturbation theory with a field and Allen–Feldman sums in our DFT code (98 atoms): 1,041 s on 16 vCPUs (AMD EPYC)."]}